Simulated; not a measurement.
{"formula": "Rh2PdSn4", "space_group": "R-3m", "property": "electric field gradients and quadrupole couplings", "method": {"name": "r²SCAN", "program": "our DFT code", "known_error": "In our tests on 74 crystals, 83 quadrupole couplings of various elements lay typically 10% from the measured ones, and within 25% four times in five, though small ones can be far off."}, "notes": ["The gradients are for atoms at rest. Vzz is the tensor's principal value of largest size. A coupling is the size of eQVzz/h, for the isotope's tabulated quadrupole moment Q (Stone, IAEA, INDC(NDS)-0833, 2021). A site's number counts its element's sites in the structure's order.", "Spin–orbit coupling is left out, which can move the gradients at and beside Sn. In our tests it moved some heavy elements' by next to nothing, and Bi's in Bi₂Se₃ by over half.", "The gradient at Pd is what is left of large parts that cancel. In our repeats of gradients over 0.3 × 10²¹ V/m² that passed our other checks, our DFT code's and VASP's sizes differed by over a quarter at 3 of 36 sites of Pd and 12 of 55 of Pt."], "caution": "Some of these results are doubtful; see the notes after them.", "structure": {"cell": {"a": 4.164, "c": 28.471}, "sites": [["Rh", "6c", 0, 0, 0.0976], ["Pd", "3a", 0, 0, 0], ["Sn", "6c", 0, 0, 0.1982], ["Sn", "6c", 0, 0, 0.3824]], "relaxed_in": "r²SCAN", "starting_structure": "a calculated one from the Alexandria database"}, "values": {"sites": {"Rh": {"Vzz_1e21_V_per_m2": -6.67, "asymmetry": 0.0}, "Pd": {"Vzz_1e21_V_per_m2": -11.0, "asymmetry": 0.0, "Vzz_axis": "along c (towards a neighbouring Rh)", "isotope": "105Pd", "quadrupole_coupling_size_MHz": 176, "highest_NQR_line_MHz": 52.7}, "Sn1": {"Vzz_1e21_V_per_m2": 1.49, "asymmetry": 0.0}, "Sn2": {"Vzz_1e21_V_per_m2": 10.9, "asymmetry": 0.0}}}, "ground_state": {"method": "r²SCAN", "program": "our DFT code", "energy_above_hull_meV_per_atom": 44, "magnetic_order": "none"}, "notes_on_the_results": {"notes": ["By Löwdin's projections, Pd's d orbitals hold 9.31 electrons, and dxy + dx²−y² − (dxz + dyz)/2 − dz² is +0.04, with z along the axis of Vzz. These counts move charge from anions to cations, so they compare only between sites with like neighbours, and to about 0.03 electron. A positive imbalance makes Vzz more positive, but uneven p orbitals, which aren't counted, often outweigh it.", "At Rh, Sn1 and Sn2, a coarser mesh of k-points may change the gradient by up to a quarter, or by 0.04 × 10²¹ V/m² where it is small."]}, "run_times": {"this_property": ["Our DFT code, r²SCAN single point with electric field gradients (7 atoms, 3,267 k-points): 9 s on 16 vCPUs (AMD EPYC).", "Our DFT code, r²SCAN single point with electric field gradients (7 atoms, 1,350 k-points): 21 s on 4 vCPUs (AMD EPYC).", "Our DFT code, r²SCAN single point (7 atoms, 722 k-points): 18 s on 4 vCPUs (AMD EPYC).", "Together these used 5.0 vCPU-minutes."]}}